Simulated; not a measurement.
{"formula": "LaPd8Pt4", "space_group": "I4/mmm", "property": "electric field gradients and quadrupole couplings", "method": {"name": "r²SCAN", "program": "our DFT code", "known_error": "These runs use's own PAW data, which differ from the ground state's."}, "notes": ["The gradients are for atoms at rest. Vzz is the tensor's principal value of largest size. A coupling is the size of eQVzz/h, for the isotope's tabulated quadrupole moment Q (Stone, IAEA, INDC(NDS)-0833, 2021). A site's number counts its element's sites in the structure's order.", "Spin–orbit coupling is left out, which can move the gradients at and beside Pt. In our tests it moved some heavy elements' by next to nothing, and Bi's in Bi₂Se₃ by over half.", "We haven't compared a gradient at Pt with measurement, so the known error doesn't cover it."], "caution": "Some of these results are doubtful; see the notes after them.", "values": {"sites": {"La": {"Vzz_1e21_V_per_m2": 1.55, "asymmetry": 0.0, "isotope": "139La", "quadrupole_coupling_size_MHz": 7.7, "highest_NQR_line_MHz": 1.65}, "Pd1": {"Vzz_1e21_V_per_m2": -0.91, "asymmetry": 0.66, "isotope": "105Pd", "quadrupole_coupling_size_MHz": 14.4, "highest_NQR_line_MHz": 4.04}, "Pd2": {"Vzz_1e21_V_per_m2": 2.29, "asymmetry": 0.2, "isotope": "105Pd", "quadrupole_coupling_size_MHz": 36.5, "highest_NQR_line_MHz": 10.9}, "Pt": {"Vzz_1e21_V_per_m2": 5.38, "asymmetry": 0.13, "Vzz_axis": "at 63° to its shortest bond (to Pd)"}}}, "structure": {"cell": {"a": 9.085, "c": 5.285}, "sites": [["La", "2a", 0, 0, 0], ["Pd", "8i", 0.3479, 0, 0], ["Pd", "8j", 0.2787, 0.5, 0], ["Pt", "8f", 0.25, 0.25, 0.25]], "relaxed_in": "r²SCAN", "starting_structure": "a calculated one from the Alexandria database"}, "ground_state": {"method": "r²SCAN", "program": "our DFT code", "energy_above_hull_meV_per_atom": 35, "magnetic_order": "none"}, "notes_on_the_results": {"notes": ["Among the atoms of Pt, Vzz lies along 4 different directions.", "By Löwdin's projections in our DFT code, Pt's d orbitals hold 8.95 electrons, and dxy + dx²−y² − (dxz + dyz)/2 − dz² is −0.12, with z along the axis of Vzz. These counts move charge from anions to cations, so they compare only between sites with like neighbours, and to about 0.03 electron. A positive imbalance makes Vzz more positive, but uneven p orbitals, which aren't counted, often outweigh it.", "The gradient at Pd1, Pd2 and Pt is what is left of large parts that cancel. In our repeats of gradients over 0.3 × 10²¹ V/m² that passed our other checks, our DFT code's and VASP's sizes differed by over a quarter at 3 of 36 sites of Pd.", "At La, Pd1 and Pd2, a coarser mesh of k-points may change the gradient by up to a quarter, or by 0.04 × 10²¹ V/m² where it is small."]}, "run_times": {"this_property": ["Our DFT code, r²SCAN single point with electric field gradients (13 atoms, 864 k-points): 62 s on 4 vCPUs (Intel Xeon).", "Our DFT code, r²SCAN single point with electric field gradients on a coarser k-mesh as a check (13 atoms, 384 k-points): 72 s on 4 vCPUs (Intel Xeon).", "Our DFT code, r²SCAN single point (13 atoms, 384 k-points): 68 s on 4 vCPUs (Intel Xeon).", "Together these used 13 vCPU-minutes."]}}